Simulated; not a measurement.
{"material": "amorphous Si₆₉Al₁₆Ti₁₅ oxide", "family": "silicate glasses and oxynitrides", "design": {"base": "Si", "second": "Al", "second_percent": 16, "third": "Ti", "third_percent": 15, "fourth": null, "fourth_percent": 0, "nitrogen": 0}, "nominal_atomic_percent": {"Al": 5.48, "O": 65.75, "Si": 23.63, "Ti": 5.14}, "method": "One cell of this glass, which learned potentials quenched from the melt and DFT then relaxed. One cell's values scatter about the glass's. Springs kept the hot anions from pairing. So fast a quench leaves more disorder than a real glass has, and the composition may really crystallise or unmix. VASP then calculated the cells in r²SCAN+rVV10 at one k-point, without spin. A cell counts as relaxed if no force is over 0.15 eV/Å. A learned potential proposes how the ions follow a strain or a field, and directions in which it slides are pinned. That can leave one cell's modulus a fifth too high. The moduli are Voigt's averages, an upper bound. Neighbours are counted within 1.32 times the cation's usual distance to its three nearest anions, and their means are over the cations. The mean bond length averages each kind of bond's median. The formation energy is from the elements' crystals and molecules, whose runs had their own cutoff and k-meshes, with no correction. The electrons' responses are plain r²SCAN's. The spectrum is of independent electrons on a finer mesh, with the empty bands raised by HSE06's shift. Tauc's line is fitted where α is 30,000 to 100,000 per cm, and no gap is given where it ends well below the cells' lowest transitions. The index is at 633 nm, from ε∞ in a finite field, with that spectrum's dispersion.", "check_against_measurements": {"summary": "Against measurements on dense films and bulk glasses of oxides and oxynitrides, this method's mean error, and its root-mean-square error in a change, were: density 1% low and 5% (45 cases); Young's modulus 18% low and 21% (29 cases); index 1% high and 3% (34 cases); dielectric constant κ 3% low and 37% (76 cases); Tauc gap 13% low and 23% (31 cases, and 1 with no value). Over amorphous materials of all sorts, they were 1% high and 2% for 50 bond lengths, and 1% high and 13% for 53 coordination numbers. No formation energy or thermal conductivity was compared.", "properties": {"density": {"bar": "met", "least_change_taken_as_resolved": "12%"}, "Young's modulus": {"bar": "missed, with an error in a change of 21% (23% among films), against a bar of 11% and 64% for predicting no change", "least_change_taken_as_resolved": "26%"}, "refractive index": {"bar": "missed, with an error in a change of 4.1% among films, against a bar of 3.5% and 19% for predicting no change", "least_change_taken_as_resolved": "7%"}, "dielectric constant κ": {"bar": "missed, with an error in a change of 37% (45% among films), against a bar of 15% and 90% for predicting no change", "least_change_taken_as_resolved": "57%"}, "Tauc gap": {"bar": "missed, with an error in a change of 23%, against a bar of 9% and 39% for predicting no change", "least_change_taken_as_resolved": "26%"}, "mean bond length": {"bar": "missed, with an error in a change of 2.7% among films, against a bar of 2% and 22% for predicting no change", "least_change_taken_as_resolved": "4%"}, "mean coordination number": {"bar": "missed, with an error in a change of 13% (15% among films), against a bar of 10% and 69% for predicting no change", "least_change_taken_as_resolved": "17%"}}}, "atoms_in_the_cell": {"Al": 6, "O": 67, "Si": 24, "Ti": 5}, "density_g_per_cm3": 2.345, "youngs_modulus_gpa": 57.526, "mean_coordination": 4.143, "mean_bond_length_angstrom": 1.692, "formation_energy_ev_per_atom": -3.009, "static_dielectric_constant": 5.292, "refractive_index": 1.56, "tauc_gap_ev": 4.635, "bulk_modulus_gpa": 31.035, "shear_modulus_gpa": 24.149, "electronic_dielectric_constant": 2.385, "hse06_gap_between_levels_at_gamma_ev": 3.415, "failures": [], "structure_from_the_learned_potential": {"cubic_cell_side_angstrom": 11.497, "positions_angstrom": {"Al": [[2.937, 5.317, 5.531], [10.148, 8.909, 8.401], [9.395, 2.73, 6.933], [5.371, 9.217, 4.254], [8.659, 11.399, 8.011], [5.723, 6.193, 4.201]], "O": [[8.486, 5.634, 9.169], [11.487, 9.027, 9.449], [3.827, 10.021, 8.08], [5.062, 7.816, 7.692], [11.314, 5.77, 9.979], [3.654, 8.839, 4.614], [3.83, 6.197, 4.194], [7.866, 11.023, 4.544], [3.079, 11.051, 2.594], [2.262, 1.971, 3.387], [9.037, 3.021, 11.002], [0.707, 1.124, 8.086], [9.954, 10.307, 7.221], [0.354, 0.006, 5.774], [8.545, 1.191, 6.669], [6.114, 4.518, 3.814], [0.306, 7.073, 0.861], [6.341, 1.944, 5.013], [8.044, 10.173, 11.419], [3.799, 8.011, 10.286], [1.717, 7.637, 3.113], [2.425, 2.005, 9.923], [2.908, 6.971, 0.98], [10.191, 9.925, 4.563], [0.505, 0.205, 2.42], [5.55, 10.444, 3.041], [6.697, 2.464, 0.416], [4.228, 9.36, 0.981], [8.234, 4.101, 7.005], [4.112, 3.184, 4.869], [1.03, 11.243, 10.285], [9.768, 0.892, 3.464], [5.285, 2.321, 2.648], [4.194, 2.876, 0.254], [1.908, 7.511, 8.188], [6.107, 5.432, 8.292], [7.234, 7.689, 10.496], [2.109, 1.815, 6.014], [1.258, 5.137, 2.325], [0.277, 5.343, 7.246], [7.315, 5.052, 11.383], [5.752, 10.176, 5.804], [6.902, 11.259, 7.63], [1.924, 6.863, 5.532], [9.256, 0.918, 9.284], [6.111, 9.736, 9.489], [11.306, 2.689, 2.114], [10.037, 3.354, 8.577], [10.314, 7.249, 7.8], [3.863, 5.547, 6.971], [11.382, 2.057, 10.403], [6.206, 6.308, 5.868], [10.726, 4.721, 0.772], [0.318, 8.869, 6.314], [5.022, 0.415, 0.905], [7.1, 3.357, 9.372], [1.647, 3.694, 0.321], [9.01, 10.11, 2.291], [1.817, 4.155, 4.97], [10.938, 2.467, 6.181], [8.615, 9.523, 9.021], [1.77, 9.15, 11.49], [9.822, 0.653, 0.903], [2.249, 1.258, 0.877], [9.379, 6.792, 11.394], [10.697, 9.832, 0.238], [6.069, 7.763, 3.637]], "Si": [[1.555, 6.666, 1.831], [7.477, 9.283, 10.183], [1.04, 1.203, 9.641], [8.034, 6.311, 10.655], [9.214, 10.866, 3.692], [0.619, 1.431, 6.504], [5.543, 3.049, 4.073], [10.834, 6.125, 0.005], [7.486, 3.464, 10.961], [10.99, 10.183, 5.922], [10.718, 1.18, 2.178], [5.299, 2.0, 1.077], [9.372, 10.565, 0.783], [0.489, 9.801, 10.753], [2.823, 7.549, 4.293], [7.447, 4.559, 8.328], [3.182, 8.401, 0.236], [5.303, 6.234, 7.142], [4.513, 10.693, 1.881], [2.032, 0.728, 2.375], [2.663, 2.499, 11.45], [9.892, 2.28, 9.851], [0.504, 3.983, 1.428], [2.54, 2.747, 4.773]], "Ti": [[0.697, 7.191, 6.95], [5.583, 9.853, 7.689], [6.948, 0.407, 5.759], [10.495, 5.4, 8.437], [3.47, 8.302, 8.586]]}}, "structure_relaxed_by_dft": {"cubic_cell_side_angstrom": 11.499, "positions_angstrom": {"Al": [[2.94, 5.314, 5.525], [10.148, 8.907, 8.385], [9.392, 2.737, 6.93], [5.382, 9.226, 4.267], [8.664, 11.39, 8.016], [5.735, 6.199, 4.202]], "O": [[8.497, 5.63, 9.172], [11.469, 9.036, 9.453], [3.805, 10.023, 8.081], [5.041, 7.831, 7.681], [11.33, 5.771, 9.973], [3.666, 8.842, 4.632], [3.837, 6.199, 4.198], [7.862, 11.012, 4.55], [3.073, 11.044, 2.594], [2.25, 1.959, 3.4], [9.043, 3.017, 11.0], [0.706, 1.119, 8.092], [9.956, 10.31, 7.212], [0.368, 0.009, 5.774], [8.546, 1.19, 6.675], [6.117, 4.519, 3.825], [0.309, 7.079, 0.862], [6.353, 1.956, 5.022], [8.054, 10.175, 11.398], [3.808, 8.003, 10.284], [1.728, 7.648, 3.115], [2.434, 1.999, 9.93], [2.909, 6.97, 0.979], [10.2, 9.937, 4.552], [0.494, 0.201, 2.418], [5.545, 10.455, 3.055], [6.706, 2.456, 0.422], [4.227, 9.355, 0.99], [8.224, 4.097, 7.007], [4.111, 3.183, 4.866], [1.031, 11.246, 10.294], [9.756, 0.899, 3.458], [5.284, 2.313, 2.652], [4.201, 2.873, 0.261], [1.89, 7.514, 8.195], [6.111, 5.456, 8.304], [7.237, 7.685, 10.489], [2.116, 1.829, 6.032], [1.255, 5.144, 2.334], [0.288, 5.343, 7.236], [7.323, 5.049, 11.385], [5.77, 10.16, 5.821], [6.904, 11.266, 7.636], [1.935, 6.863, 5.533], [9.27, 0.906, 9.286], [6.098, 9.724, 9.485], [11.311, 2.691, 2.113], [10.034, 3.354, 8.575], [10.319, 7.238, 7.808], [3.859, 5.545, 6.971], [11.389, 2.065, 10.408], [6.203, 6.304, 5.874], [10.733, 4.721, 0.76], [0.317, 8.869, 6.313], [5.019, 0.408, 0.907], [7.097, 3.359, 9.375], [1.658, 3.7, 0.33], [8.998, 10.122, 2.283], [1.816, 4.158, 4.961], [10.939, 2.466, 6.186], [8.603, 9.512, 8.993], [1.775, 9.147, 11.478], [9.821, 0.66, 0.893], [2.246, 1.263, 0.884], [9.39, 6.798, 11.386], [10.707, 9.833, 0.256], [6.079, 7.774, 3.651]], "Si": [[1.555, 6.671, 1.837], [7.474, 9.277, 10.171], [1.044, 1.204, 9.648], [8.041, 6.31, 10.658], [9.207, 10.872, 3.689], [0.625, 1.434, 6.511], [5.545, 3.048, 4.074], [10.845, 6.127, 11.497], [7.492, 3.458, 10.964], [10.995, 10.19, 5.916], [10.714, 1.185, 2.173], [5.305, 1.993, 1.08], [9.373, 10.571, 0.775], [0.486, 9.804, 10.756], [2.833, 7.554, 4.298], [7.443, 4.566, 8.332], [3.185, 8.398, 0.233], [5.296, 6.24, 7.149], [4.509, 10.691, 1.887], [2.024, 0.722, 2.379], [2.668, 2.5, 11.456], [9.898, 2.277, 9.848], [0.505, 3.988, 1.432], [2.539, 2.746, 4.775]], "Ti": [[0.692, 7.182, 6.94], [5.572, 9.88, 7.692], [6.961, 0.419, 5.768], [10.506, 5.398, 8.436], [3.451, 8.311, 8.588]]}}, "run_times": ["melt and quench on the learned potential PET-MAD-S 1.6 (with VASP's single points, to correct its pressure), 6 runs (100 to 102 atoms): 3,544 to 5,283 s each on 4 vCPUs (Intel Xeon).", "r²SCAN+rVV10 relaxation in VASP, 6 runs (100 to 102 atoms): 348 to 1,664 s each on 16 vCPUs (AMD EPYC, Intel Xeon).", "r²SCAN response to a field in VASP, 4 runs (100 to 102 atoms): 905 to 2,235 s each on 16 vCPUs (AMD EPYC, Intel Xeon).", "r²SCAN response to a field in VASP (again, by damped steps, as the Born charges had missed their sum rule), 4 runs (100 to 102 atoms): 2,521 to 3,232 s each on 16 vCPUs (AMD EPYC).", "r²SCAN+rVV10 force constants in VASP, 4 runs (100 to 102 atoms): 647 to 859 s each on 16 vCPUs (AMD EPYC, Intel Xeon).", "r²SCAN+rVV10 elastic constants in VASP, 6 runs (100 to 102 atoms): 823 to 2,060 s each on 16 vCPUs (AMD EPYC, Intel Xeon).", "HSE06 levels in VASP, 4 runs (100 to 102 atoms): 133 to 216 s each on 16 vCPUs (AMD EPYC, Intel Xeon).", "r²SCAN optical spectrum in VASP, 4 runs (100 to 102 atoms): 474 to 1,013 s each on 16 vCPUs (AMD EPYC, Intel Xeon)."]}